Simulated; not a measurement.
{"formula": "As1.267Sb0.733Te3", "space_group": "R-3m", "property": "random alloy", "of": {"alloy": "(As1-xSbx)2Te3", "x": 0.367}, "method": {"name": "r²SCAN+rVV10 on a special quasirandom cell of 75 atoms, at 0 K and without the entropy of mixing; the gap is HSE06's without spin–orbit coupling, self-consistent on one k-point, plus what a dense mesh adds in the end members, and with degenerate band edges averaged", "program": "The DFT code, and icet 4.0 for the arrangement", "known_error": "In our tests on 27 semiconductors to which it gave under 1 eV, HSE06 missed the measured gap by 0.2 eV on average; in 15 alloys, mostly of tetrahedral semiconductors, its bowing was 0.2 eV off on average."}, "notes": ["A point with no name holds a band edge of an end member, and in the alloy may lie on a valley's slope.", "The distances are means over each shared site's 6 nearest atoms.", "The formation energy is relative to grey As, rhombohedral Sb and trigonal Te.", "Coordinates of k are in the reciprocal axes of the conventional cell."], "structure": {"cell": {"a": 4.145, "c": 30.491}, "sites": [[{"As": 0.633, "Sb": 0.367}, "6c", 0, 0, 0.3966], ["Te", "3a", 0, 0, 0], ["Te", "6c", 0, 0, 0.2167]], "relaxed_in": "r²SCAN+rVV10", "starting_structure": "one between the relaxed As2Te3 and Sb2Te3, both begun in the structure of As2Te3, which is a calculated one from the Materials Project"}, "values": {"band_gap_eV": 0.57, "band_gap_with_spin_orbit_eV": null, "gap_type": "indirect", "valence_top_at": "Γ", "conduction_bottom_at": "near k = (0, 0.1, 1.18)", "least_direct_gap_eV": 0.62, "gaps_to_the_conduction_edge_at_other_points_eV": {"near k = (0.13, 0.13, 0)": 0.7, "zone-boundary point k = (0.5, 0, 0.5)": 0.76, "near k = (0.07, 0.07, 0)": 0.82, "zone-boundary point k = (0, 0.5, 1)": 0.86}, "bowing_at_this_x_eV": 0.21, "end_members_gaps_in_this_structure_eV": {"As2Te3": 0.52, "Sb2Te3": 0.43}, "mixing_energy_meV_per_atom": 8.5, "interaction_parameter_eV_per_shared_site": 0.091, "formation_energy_eV_per_atom": -0.034, "density_g_per_cm3": 6.22, "volume_Å3_per_atom": 30.25, "volume_above_vegards_law_percent": 1.0, "mean_nearest_neighbour_distances_Å": {"As–Te": 2.95, "Sb–Te": 3.06}}, "ground_state": {"method": "r²SCAN+rVV10", "program": "dft", "energy_above_hull_meV_per_atom": 17}, "notes_on_the_results": {"notes": ["The gap with spin–orbit coupling has no value, since the coupling was calculated in r²SCAN+rVV10, whose gap is too small here, beside the coupling's strength in these elements, for its change to be carried over safely to HSE06.", "The bowing is of the gap from Γ to near k = (0, 0.1, 1.18), which is 0.69 eV in As2Te3 and 0.50 in Sb2Te3.", "Among measured and predicted phases the hull is of As2Te3 (C2/m) and another form of Sb2Te3 (R-3m), and lies 9 meV per atom below the end members in this structure, from which the mixing energy is taken.", "The structure is the supercell's average, in As2Te3's symmetry, and the atoms lie up to 0.39 Å from its sites. A learned potential took the relaxation's first steps, and DFT finished it."]}, "run_times": {"this_property": ["r²SCAN+rVV10 single point, 2 runs (5 atoms, 100 k-points): 4 s and 7 s (spin-polarised) on 4 vCPUs.", "r²SCAN+rVV10 relaxation, 2 runs (5 atoms): 18 s (144 k-points, 7 steps) and 35 s (338 k-points, 6 steps) on 4 vCPUs (Intel Xeon).", "r²SCAN+rVV10 single point with band energies, 6 runs (5 atoms): from 6 s (15 k-points, bands at 9 k-points) to 14 s (200 k-points, bands at 106 k-points) on 4 vCPUs, summing to 50 s.", "r²SCAN+rVV10 single point with band energies (75 atoms, 1 k-point, bands at 22 k-points): 4.7 min on 16 vCPUs (Intel Xeon).", "r²SCAN+rVV10+SOC single point with band energies, 3 runs (5 atoms, bands at 9 k-points): from 10 s (100 k-points) to 15 s (15 k-points) on 4 vCPUs, summing to 38 s.", "r²SCAN+rVV10+SOC single point with band energies, 2 runs: 12 s (5 atoms, 100 k-points, with a search for the band edges over many further k-points) and 4.2 min (75 atoms, 1 k-point, bands at 2 k-points) on 16 vCPUs.", "The learned potential PET-MAD, first guess at the structure, which DFT may not use (5 atoms): 15 s on 4 vCPUs (AMD EPYC).", "r²SCAN+rVV10 single point, 5 runs (5 atoms): from 6 s (100 k-points, light settings) to 9 s (100 k-points, spin-polarised, light settings) on 4 vCPUs (AMD EPYC), summing to 40 s.", "r²SCAN+rVV10 relaxation (5 atoms, 121 k-points, 7 steps): 11 s on 4 vCPUs (AMD EPYC).", "r²SCAN+rVV10 relaxation, 2 runs: 8 s (5 atoms, 338 k-points, 6 steps) and 3.2 min (75 atoms, 2×2×2 k-mesh, 8 steps) on 16 vCPUs (AMD EPYC).", "r²SCAN+rVV10 single point with band energies, 3 runs (5 atoms, 169 k-points): from 6 s (bands at 23 k-points) to 11 s (bands at 88 k-points) on 4 vCPUs (AMD EPYC), summing to 23 s.", "The learned potential PET-MAD, relaxations of the shaken end members, with the choice of their supercell (75 atoms): 59 s on 4 vCPUs (AMD EPYC).", "HSE06 single point with band energies, 4 runs (5 atoms, bands at 9 k-points): from 19 s (121 k-points) to 32 s (15 k-points) on 16 vCPUs (Intel Xeon), summing to 1.7 min.", "icet and the learned potential PET-MAD, search for a special quasirandom structure, and its relaxation to start DFT from (75 atoms): 78 s on 4 vCPUs (AMD EPYC).", "r²SCAN+rVV10 relaxation, unconverged (75 atoms, 2×2×2 k-mesh, 15 steps): 6.0 min on 16 vCPUs (AMD EPYC).", "HSE06 single point with unfolded bands, 2 runs (75 atoms, 1 k-point): 39 min (bands at 1 k-point) and 78 min (bands at 7 k-points) on 60 vCPUs (Intel Xeon).", "Together these used 123 vCPU-hours.", "Of these, the runs added for a random alloy's supercell (methods run: r²SCAN+rVV10, a learned potential, HSE06, r²SCAN+rVV10+SOC) used 123 vCPU-hours.", "A calculation may also rest on runs that weren't added for it.", "Its runs, timed or not, include those on its pure end members."]}}